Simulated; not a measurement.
{"formula": "InAlS3", "space_group": "Cmc2_1", "property": "orbital make-up of the electronic states", "method": {"name": "r²SCAN+rVV10, with Löwdin's projections of the states", "program": "our DFT code", "known_error": "In our tests on 61 crystals, our DFT code and VASP agreed within 0.05 eV on a centre and 1 point on a share nine times in ten, but another choice of orbitals often changes a share by 10 to 60% of itself, and typically moves a centre by 0.1 eV, or by 0.3 for an early metal's d and 0.7 for a metal's p."}, "notes": ["Our DFT code projects the states on free atoms' orbitals, made orthogonal by Löwdin's method, and our own script averages over energy, so counts and shares are approximate.", "A shell's centre is the mean energy of the middle 80% of its filled states, over all its element's atoms, and its marks are the means around their 10% and 90% points. Its count includes its share of the bonds, so a formally empty shell has one too.", "Energies are from the valence-band top, and states are counted down to −17 eV. A shell may have gaps between its marks, so its centre is a mean and needn't be a level. Weight in a distant band can pull a mark far out, and the centre too.", "The shares of the highest filled and the lowest empty state are means over any states that are degenerate with them. Those within 0.3 eV can differ, since a flatter band nearby can outweigh that state.", "The rest of the states lies in shells that aren't named, such as most elements' outer s, or in no orbital, as between the atoms.", "These states are calculated without spin–orbit coupling, which would split In 5p.", "The remaining notes are on the crystal's structure and ground state.", "The gap in r²SCAN+rVV10 is typically 20 to 30% too narrow, by our tests."], "caution": "The crystal's structure or ground state is in some doubt; see the notes after the results.", "values": {"filled_shells": {"In 5s": {"electrons_per_atom": 0.9, "centre_eV": -6.08, "lower_mark_eV": -12.8, "upper_mark_eV": -3.0}, "In 5p": {"electrons_per_atom": 1.5, "centre_eV": null, "lower_mark_eV": null, "upper_mark_eV": -1.3}, "Al 3p": {"electrons_per_atom": 1.7, "centre_eV": null, "lower_mark_eV": null, "upper_mark_eV": -1.7}, "S 3p": {"electrons_per_atom": 4.6, "centre_eV": -2.41, "lower_mark_eV": -5.3, "upper_mark_eV": -0.7}}, "shares_within_0.3_eV_of_the_valence_band_top_percent": {"S 3p": 93, "In 5p": 2, "Al 3p": 1, "the rest": 3}, "shares_within_0.3_eV_of_the_conduction_band_bottom_percent": {"S 3p": 30, "In 5s": 27, "In 5p": 15, "Al 3p": 4, "the rest": 24}, "shares_of_the_highest_filled_state_percent": {"S 3p": 93, "Al 3p": 2, "In 5p": 1, "the rest": 3}, "shares_of_the_lowest_empty_state_percent": {"In 5s": 26, "S 3p": 25, "In 5p": 18, "Al 3p": 5, "the rest": 27}}, "structure": {"cell": {"a": 3.756, "b": 18.111, "c": 6.151}, "sites": [["In", "4a", 0, 0.1163, 0], ["Al", "4a", 0, 0.3294, 0.0484], ["S", "4a", 0, 0.1085, 0.3883], ["S", "4a", 0, 0.2328, 0.7684], ["S", "4a", 0, 0.4346, 0.2968]], "relaxed_in": "r²SCAN+rVV10", "starting_structure": "a calculated one from the Alexandria database"}, "ground_state": {"method": "r²SCAN+rVV10", "program": "our DFT code", "energy_above_hull_meV_per_atom": 77, "magnetic_order": "none"}, "notes_on_the_results": {"notes": ["Part of In 5p lies far down, among the s bands, which pull its lower mark down to −13.0 eV, and can pull its centre too, which comes out at −5.69 eV, so neither is given as a value.", "Part of Al 3p lies far down, among the s bands, which pull its lower mark down to −13.0 eV, and can pull its centre too, which comes out at −6.41 eV, so neither is given as a value.", "The remaining notes are on the crystal's structure and ground state.", "Another structure of this formula, one from the Materials Project in space group P6_1, lies 73 meV per atom below the crystal."]}, "run_times": {"this_property": ["Our DFT code, r²SCAN+rVV10 single point with density of states (10 atoms, 196 k-points, 2,025-point k-mesh for the density of states): 35 s on 16 vCPUs (AMD EPYC)."]}}